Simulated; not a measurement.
{"step": "NH2N* → NH2* + N*", "face": "TiN(100)", "about": "Part of a network of reactions for the thermal atomic layer deposition of TiN on itself. The slab was cut from the crystal at rev-vdW-DF2's lattice (a = 4.230 Å), and is 6.4 Å thick, with its lowest 50% of atoms held and N and Ti outermost. In rev-vdW-DF2 it had the lowest surface energy of 6 endings with the film's own formula, of 6 low-index faces that aren't polar, each in its smallest cell. In rev-vdW-DF2's tests of this slab with Cl, CO and an adatom, a finer k-mesh than the energies' moved an energy of adsorption by up to 0.03 eV (1.4%), a wider cell (where the site was the same) by 0.010 eV (0.5%), and more held layers by 0.12 eV (6.2%), where the percentages are of those energies' mean size. Its low work function can bring the program's warning of density in the vacuum, but 7.5 Å more vacuum moved the energies of NH₃, NH₂ and Br by under 0.001 eV (0.1% of their binding). Vibrations are taken on a rigid slab, so by the reduced mass the stretch of a bond to one of its N, other than H's, can be a quarter or more too low.", "method": "Plane-wave PAW DFT in our DFT code. rev-vdW-DF2 made the structures and vibrations, from starts that learned potentials proposed, and r²SCAN+rVV10, optB88-vdW and RPBE are single points on those structures. optB88-vdW is close kin to rev-vdW-DF2, so their agreement shows little, and RPBE has no dispersion, so it binds large fragments too weakly. A star marks what is adsorbed. Each fragment is alone in its cell on a clean face, where a film that grows is crowded and rough. Energies are electronic, with no zero-point energy unless they say so. The slab is Ti48N48, with its lowest 48 atoms held, in a cell of 1.07 nm² by 22.5 Å, with a dipole correction. Its k-mesh is 2×2 shifted for structures and 3×3 for energies, which are extrapolated from a Gaussian smearing of 0.2 eV. Each energy had a search for lower electronic states. rev-vdW-DF2's also tested for a magnet, and the other methods have spin only where it found one. Wavenumbers are with the slab held still, so by the reduced mass the stretch of a bond to one of its atoms is too low, by up to about half where that atom is much the lighter. Reactants and products are each at their lowest found, and apart, from runs that aren't among those timed here. Atoms count as bonded within 1.22 times the sum of their covalent radii plus 0.1 Å, and hollows of different stacking aren't told apart.", "search": "The learned potential PET-MAD began 18 scans and 40 guesses with the bonds half made, and refined the lowest, which it also tried at 24 other places. Another learned potential climbed from 32 copies of the lowest tops. DFT tried 3 of the lowest paths, and a lower one may exist. Moves between sites and conformers are taken to be faster than the step. One calculator jumped between all these structures, which is the likely cause of any warning on its trajectory's energy.", "known_errors": ["Against 15 barriers of small molecules on Ru, Rh, Ir and NiAl, derived from measurements (three are those of functionals that match molecular beams, one of them RPBE), the mean absolute error was 0.41 eV (46% of the mean size) in rev-vdW-DF2, 0.50 (55%) in r²SCAN+rVV10, 0.35 (39%) in optB88-vdW and 0.16 (18%) in RPBE. On average rev-vdW-DF2 put the 7 from the gas 0.56 eV (77%) too low, the 5 splittings on the surface 0.29 eV (31%) too low and the 3 recombinations 0.28 eV (22%) too high. In rev-vdW-DF2, 29 differences between them of over 0.2 eV (0.87 on average) were 58% off, and 86% had the right sign. So rev-vdW-DF2 missed our pass mark (0.2 eV and 25%, with differences under 50% off and 85% right in sign). RPBE met it. Trends between faces are barely tested. No measured case had a halogen, a precursor or a large ligand, or was on Mo or a silicide.", "A random 162 steps were searched again on PET-MAD alone, about three times as hard and from another seed. In rev-vdW-DF2 its top was over 0.1 eV lower (about 14% of a typical barrier) in 24, and that much higher in 11. Only 10 of the lower ones were converged saddles that lead to the products, and those were at most 0.5 eV lower.", "As a test of the program alone, VASP made r²SCAN+rVV10 single points on the same structures for 1099 steps of smaller fragments without spin. Its barriers differed from our DFT code's by a mean 0.004 eV (0.6% of their mean size), and by at most 0.03."], "outcome": "The top is a saddle that was converged on DFT's forces, with a negative curvature along its mode. DFT relaxations from its two sides gave the structures before and after it. Those could stop at 0.05 eV/Å, so either may be a shelf and no true minimum.", "top_above_the_reactants_eV": {"rev-vdW-DF2": 1.0, "r²SCAN+rVV10": 1.24, "optB88-vdW": 1.1, "RPBE": 1.18, "range": "0.24 eV, 21% of their mean size (0.24 eV without RPBE)"}, "reaction_energy_eV": {"rev-vdW-DF2": -0.37, "r²SCAN+rVV10": -0.41, "optB88-vdW": -0.34, "RPBE": -0.36, "range": "0.07 eV, 19% of their mean size (0.07 eV without RPBE)", "signs": "agree"}, "rates": {"about": "By transition-state theory, at kT/h over the highest in free energy of the top and the two sides, with no tunnelling, diffusion or count of equivalent paths. Where two fragments meet, a constant is per site, and is to be multiplied by both coverages. The adsorbate's atoms vibrate harmonically on a rigid slab, with imaginary modes and those under 50 cm⁻¹ raised to that, which understates the entropy of what is loosely bound.", "°C": [200, 300, 400], "forward": {"rev-vdW-DF2_zero_point_change_to_the_top_eV": -0.06, "rev-vdW-DF2_prefactor_over_the_top_at_300_°C_per_s": "5.0e+12", "log10_rate_constant_per_s": {"rev-vdW-DF2": [2.6, 4.4, 5.7], "r²SCAN+rVV10": [0.0, 2.3, 3.9], "optB88-vdW": [1.5, 3.5, 4.9], "RPBE": [0.7, 2.8, 4.3], "range": [2.6, 2.1, 1.8], "range_without_RPBE": [2.6, 2.1, 1.8]}}, "backward": {"rev-vdW-DF2_zero_point_change_to_the_top_eV": 0.03, "rev-vdW-DF2_prefactor_over_the_top_at_300_°C_per_s": "1.9e+12", "log10_rate_constant_per_s": {"rev-vdW-DF2": [-2.6, 0.0, 1.8], "r²SCAN+rVV10": [-5.7, -2.6, -0.4], "optB88-vdW": [-3.4, -0.7, 1.2], "RPBE": [-4.4, -1.5, 0.5], "range": [3.1, 2.6, 2.2], "range_without_RPBE": [3.1, 2.6, 2.2]}}}, "in_rev-vdW-DF2": {"apart": {"NH2N*": "N to 1 Ti (×2)", "NH2*": "N to 1 Ti", "N*": "N to 1 N and 2 Ti"}, "along_the_path": {"before": {"eV_against_the_top_on_the_structures_mesh": -0.25, "parting_N1–N2_Å": 1.49, "bonded": "N to 1 N and 1 Ti; N to 1 Ti"}, "top": {"eV_against_the_top_on_the_structures_mesh": 0.0, "parting_N1–N2_Å": 1.87, "bonded": "N to 1 N and 2 Ti; N to 1 Ti"}, "after": {"eV_against_the_top_on_the_structures_mesh": -1.33, "parting_N1–N2_Å": 3.01, "bonded": "N to 1 N and 2 Ti; N to 1 Ti"}}, "at_the_top": {"bonds_to_the_slab_Å": {"N1–N(s)": [1.37], "N1–Ti(s)": [2.1, 2.5], "N2–Ti(s)": [2.16]}, "own_bonds_Å": {"N2–H3": 1.02, "N2–H4": 1.02}, "bader_charge_e": -0.71, "bader_charges_e": {"N1": -0.48, "N2": -0.91, "H3": 0.35, "H4": 0.34}, "work_function_eV": {"clean": 3.17, "with_it": 3.14}, "d_band_centre_of_the_bonded_atoms_when_clean_eV": 0.79, "largest_move_of_a_slab_atom_Å": 0.18, "wavenumbers_cm-1": "434i 176 212 394 398 521 671 744 809 1487 3362 3466", "structure_Å": "N1 0.00 0.00 1.22; N2 -1.70 0.05 1.99; H3 -1.68 -0.81 2.55; H4 -1.63 0.85 2.62; Ti(s) 0.16 -1.64 -0.08; Ti(s) 1.89 0.94 -0.12; N(s) -0.25 0.54 -0.02; Ti(s) -2.48 0.07 -0.03"}}, "run_times": ["a search for a fragment's poses with the learned potential PET-MAD (100 atoms): 202 s on 16 vCPUs (Intel Xeon).", "a search for a step's saddles with the learned potential PET-MAD (100 atoms): 782 s on 16 vCPUs (AMD EPYC).", "rev-vdW-DF2 search for a saddle and its ends in our DFT code, with the learned potential PET-MAD choosing the steps, 2 runs (100 atoms): 447 to 520 s each on 16 vCPUs (AMD EPYC).", "rev-vdW-DF2 relaxation of a slab in our DFT code (96 atoms): 72 s on 16 vCPUs (Intel Xeon).", "rev-vdW-DF2 single point on a slab in our DFT code, with a search for lower electronic states, 3 runs (96 to 100 atoms): 50 to 613 s each on 16 vCPUs (AMD EPYC, Intel Xeon).", "r²SCAN+rVV10 single point on a slab in our DFT code, with a search for lower electronic states, 2 runs (96 to 100 atoms): 131 to 311 s each on 16 vCPUs (AMD EPYC, Intel Xeon).", "optB88-vdW single point on a slab in our DFT code, with a search for lower electronic states, 2 runs (96 to 100 atoms): 105 to 127 s each on 16 vCPUs (Intel Xeon).", "RPBE single point on a slab in our DFT code, with a search for lower electronic states, 2 runs (96 to 100 atoms): 47 to 55 s each on 16 vCPUs (AMD EPYC, Intel Xeon).", "searches for saddles and their ends with a learned potential, and not DFT (100 atoms): 24 s on one shared H100.", "rev-vdW-DF2 force constants of an adsorbate by finite differences in our DFT code (100 atoms): 341 s on 16 vCPUs (AMD EPYC)."]}